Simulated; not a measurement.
{"formula": "Cr(PO4)F", "space_group": "C2/c", "property": "refractive index and optical absorption", "method": {"name": "r²SCAN+U by independent particles, moved to HSE06's gap, without excitons, local fields, phonons or spin–orbit coupling", "program": "dft"}, "notes": ["HSE06 can hold up moments and open a false gap in a compound that is really a metal, as many with one d electron or a mixed valence are.", "Coordinates of k are in the reciprocal axes of the conventional cell.", "The remaining notes are on the crystal's structure and ground state.", "r²SCAN+U can choose the wrong magnetic order, or give one to a crystal that really has none."], "caution": "Some of these results are doubtful; see the notes after them.", "values": {"refractive_index_at_589_nm": null, "onset_of_direct_absorption_at_1_per_μm_eV": null}, "structure": {"cell": {"a": 6.629, "b": 7.761, "c": 7.128, "beta": 117.02}, "sites": [["Cr", "4a", 0, 0, 0], ["P", "4e", 0, 0.3295, 0.25], ["O", "8f", 0.083, 0.2177, 0.1201], ["O", "8f", 0.1928, 0.4434, 0.4022], ["F", "4e", 0, 0.9121, 0.25]], "relaxed_in": "r²SCAN+U (U = 1 eV on Cr)", "starting_structure": "a calculated one from the Alexandria database"}, "ground_state": {"method": "r²SCAN+U", "program": "dft", "energy_above_hull_meV_per_atom": 45, "magnetic_order": "ferromagnetic"}, "notes_on_the_results": {"notes": ["The unshifted direct gap is under 0.15 eV. The dipoles grow as one over that gap, and a shift doesn't shrink them, so the absorption near the edge can be far too high. So none of the figures in these notes is given as a value.", "Optical spectrum by independent particles, in the DFT code with r²SCAN+U, without excitons, local fields, phonons or spin–orbit coupling. Every transition is moved up by 1.23 eV, which makes the least direct gap 1.34 eV, as in HSE06. That is also its band gap.", "The transition across r²SCAN+U's least direct gap, at a point near k = (0.05, 0, 0.2), is weak: its Kane energy 2|p|²/m is 0.05 eV, as a mean over polarisations. No transition at that point up to 3.0 eV higher has a mean Kane energy of 1 eV. But absorption is strong just above that gap, from transitions at other k-points, so this one doesn't describe the edge, which is given no Kane energy.", "Averaged over polarisations, absorption reaches 1 per μm (10⁴ cm⁻¹) at 1.34 eV, which is at the band gap of 1.34 eV, and 10 per μm at 1.44 eV. At 589 nm (2.10 eV) it is 26 per μm.", "The polarisations' onsets lie close together: their spread, from where one reaches 1 per μm to where all do, is 0.03 eV.", "Up to 8 eV, the mean ε₂ has peaks of 8.4 at 2.3 eV, 2.7 at 5.0 eV, 2.7 at 5.8 eV and 2.9 at 6.8 eV.", "With the ions held, the mean permittivity is 5.85 in the static limit, for a long-wave index of 2.42 and a birefringence of 0.656. At 589 nm the mean refractive index is 2.88 (1.97 at 11° from c, 2.88 at 16° from a and 3.57 along b), with a birefringence of 1.601. That photon's energy lies above the direct gap, so the index there is the real part of a complex one, and can change fast with the wavelength. The mean index doesn't rise from 656 nm to 486, where it is 2.90 and 1.36, so it has no Abbe number.", "Sunlight (AM1.5G) offers 34.9 mA/cm² above the band gap of 1.34 eV, of which a film 500 nm thick on a mirror, with no reflection at its front, absorbs 34.9. With only the radiative loss of a perfect absorber with that gap, the film's efficiency would be 33.6%.", "The shift exceeds the gap that it corrects, so the strength of the absorption near the edge is uncertain. In a magnet one shift for all transitions is crude, and those within an ion's own shell, which colour many such crystals, are missing.", "The remaining notes are on the crystal's structure and ground state.", "In our tests on oxides of tetravalent or pentavalent Cr, so narrow a gap in r²SCAN with a U was typically a quarter of HSE06's. So it may be several times too narrow, though the only one that we could set against measurement was too wide."], "on_the_method": {"known_error": "Our tests don't cover a spectrum that fails its checks."}}, "run_times": {"this_property": ["HSE06 single point with band energies (14 atoms, 45 k-points, bands at 9 k-points, spin-polarised): 43 s on 16 vCPUs (AMD EPYC).", "r²SCAN+U single point with independent-particle optics, 2 runs (14 atoms, 288 k-points, spin-polarised): 44 s (1 k-point for the optics, 27 empty bands) and 6.6 min (48 empty bands) on 16 vCPUs (AMD EPYC).", "Together these used 2.1 vCPU-hours."]}}